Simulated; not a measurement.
{"formula": "RhZn5", "space_group": "P-62m", "property": "plasma frequency and Fermi velocity", "method": {"name": "r²SCAN", "program": "The DFT code and BoltzTraP2 26.3.1", "known_error": "In our tests on 28 metals, its plasma frequencies missed the measured ones by 13% in the median and were mostly too high, most of all in the magnets Fe and FeSn, at 1.7 and 2.6 times the measured."}, "notes": ["BoltzTraP2 interpolated the bands from 216 irreducible k-points. The sums over the Fermi surface are at 300 K, without spin–orbit coupling. The plasma frequency is Drude's, unscreened. All electrons are taken to have one mean free path λ, which isn't calculated. Correlations that make electrons heavier are left out."], "values": {"plasma_frequency_eV": 7.01, "rms_fermi_velocity_1e5_m_per_s": 8.54, "resistivity_times_mean_free_path_1e-16_ohm_m2": 8.83, "lowest_plasma_frequency_eV": 6.41, "highest_plasma_frequency_eV": 8.08, "resistivity_times_mean_free_path_along_best_axis_1e-16_ohm_m2": 7.08, "resistivity_times_mean_free_path_along_worst_axis_1e-16_ohm_m2": 10.1}, "structure": {"cell": {"a": 4.717, "c": 4.247}, "sites": [["Rh", "1a", 0, 0, 0], ["Zn", "2c", "1/3", "2/3", 0], ["Zn", "3g", 0.3313, 0, 0.5]], "relaxed_in": "r²SCAN", "starting_structure": "a calculated one from the Alexandria database"}, "ground_state": {"method": "r²SCAN", "program": "dft", "energy_above_hull_meV_per_atom": 60, "magnetic_order": "none"}, "notes_on_the_results": {"notes": ["The plasma frequency is 6.41 eV in the ab plane and 8.08 along c, with a root mean square of 7.01. On their own k-mesh, these sums have 0.35 states per eV and atom at the Fermi level.", "The resistivity times λ is 10.1 × 10⁻¹⁶ Ω m² in the ab plane and 7.08 along c, with a harmonic mean of 8.83.", "The remaining notes are on the crystal's structure and ground state.", "Another structure of this formula, one from Alexandria in space group Immm, lies 30 meV per atom below the crystal."]}, "run_times": {"this_property": ["r²SCAN single point with band energies, 3 runs (6 atoms, 9×9×9 k-mesh): from 15 s (bands at 216 k-points) to 47 s (bands at 320 k-points) on 4 vCPUs (Intel Xeon), summing to 81 s.", "BoltzTraP2, band interpolation and Boltzmann transport, 2 runs (6 atoms, 4 bands): 9 s (84 irreducible k-points) and 11 s (216 irreducible k-points) on 4 vCPUs (AMD EPYC).", "Together these used 6.7 vCPU-minutes."]}}